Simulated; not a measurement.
{"formula": "CuAuGa2Te4", "space_group": "I-4", "property": "band gap under pressure", "method": {"name": "r²SCAN+rVV10, from cells of slightly less and more volume with the shape and atoms relaxed, at 0 K", "program": "dft", "known_error": "In our tests of r²SCAN on nine mostly stiff crystals without moments, the gap's dE/d ln V was on average 1.0 eV from the measured one and its dE/dP 7 meV per GPa, though a soft crystal's error per GPa can be many times that."}, "notes": ["The remaining notes are on the crystal's structure and ground state.", "The ground state's two gaps alone don't show whether spin–orbit coupling has inverted the bands.", "r²SCAN+rVV10 puts Cu's and Ag's filled d levels too high, so such a compound's gap is typically 0.6 to 1.1 eV too narrow, and can close.", "With spin–orbit coupling a gap in r²SCAN+rVV10 is usually too narrow, unless the bands are inverted, so it needn't be nearer the real one than the gap without."], "caution": "Some of these results are doubtful; see the notes after them.", "structure": {"cell": {"a": 6.107, "c": 12.09}, "sites": [["Cu", "2a", 0, 0, 0], ["Au", "2c", 0, 0.5, 0.25], ["Ga", "2b", 0, 0, 0.5], ["Ga", "2d", 0, 0.5, 0.75], ["Te", "8g", 0.2388, 0.2494, 0.8797]], "relaxed_in": "r²SCAN+rVV10", "starting_structure": "a calculated one from the Open Quantum Materials Database"}, "values": {"gap_slope_with_pressure_meV_per_GPa": 85.7, "gap_slope_with_log_volume_eV": -4.92, "least_direct_gap_slope_with_log_volume_eV": -4.92, "hydrostatic_bulk_modulus_GPa": 57.4}, "ground_state": {"method": "r²SCAN+rVV10", "program": "dft", "energy_above_hull_meV_per_atom": 22, "band_gap_eV": 0.37, "band_gap_with_spin_orbit_eV": 0.19, "magnetic_order": "none"}, "notes_on_the_results": {"notes": ["With 1% less and more volume (steps of 0.01 in ln V), and the shape and atoms relaxed, the pressure changes by +0.59 and −0.56 GPa, which is a bulk modulus of 57.4 GPa. Each 1% of volume changes a by 0.33% and c by 0.33%.", "The r²SCAN+rVV10 gap changes by +50 meV when squeezed and by −48 meV when stretched, so dE/d ln V is −4.92 eV and dE/dP is 85.7 meV per GPa.", "The gap stays direct, so the least direct gap has nearly the same slope.", "Spin–orbit coupling may invert the bands, and these values, which leave it out, could then be far off."]}, "run_times": {"this_property": ["r²SCAN+rVV10 relaxation in a fixed cell, 5 runs (8 atoms, 200 k-points): from 10 s to 15 s (both of those: 3 steps) on 16 vCPUs (AMD EPYC), summing to 60 s.", "r²SCAN+rVV10 single point with band energies, 3 runs (8 atoms, 5×5×5 k-mesh, bands at 37 k-points): 19 to 21 s each on 4 vCPUs (AMD EPYC), summing to 61 s.", "Together these used 20 vCPU-minutes."]}}